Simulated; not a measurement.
{"formula": "Rb2Ag(SCN)3", "space_group": "P2_1/c", "property": "surface energy and band edges", "of": {"face": "(0 0 1)", "termination": "S, with Ag at 0.10 Å beneath it as cut"}, "method": {"name": "r²SCAN on a slab, with HSE06 for the band edges that are marked so", "program": "dft", "known_error": "In our tests on ten faces, ionisation energies were on average 0.4 eV off in HSE06 and 0.8 in r²SCAN, and up to 1.1 and 1.7 too low (MgO), and seven faces' affinities 0.3 and 0.4 eV off on average, and up to 0.9 and 1.2; the surface energy is untested."}, "notes": ["The cut parts a slightly buckled plane of atoms, and a face that ends in the whole plane can have very different values.", "The slab is bare and stoichiometric. A learned potential (PET-OMat) chose its cut and starting positions, from which r²SCAN relaxed it, with its middle held. A reconstruction may have been missed.", "The remaining notes are on the crystal's structure and ground state.", "r²SCAN puts Cu's and Ag's filled d levels too high, so such a compound's gap is typically 0.6 to 1.1 eV too narrow, and can close."], "caution": "Some of these results are doubtful; see the notes after them.", "structure": {"cell": {"a": 9.31, "b": 16, "c": 7.802, "beta": 107.76}, "sites": [["Rb", "4e", 0.1406, 0.0079, 0.3223], ["Rb", "4e", 0.3047, 0.1568, 0.956], ["Ag", "4e", 0.2607, 0.7422, 0.2719], ["C", "4e", 0.0135, 0.1883, 0.5721], ["C", "4e", 0.2479, 0.5486, 0.3785], ["C", "4e", 0.4397, 0.1515, 0.4925], ["N", "4e", 0.0702, 0.122, 0.5933], ["N", "4e", 0.1781, 0.5166, 0.463], ["N", "4e", 0.3498, 0.1622, 0.3512], ["S", "4e", 0.063, 0.7179, 0.4551], ["S", "4e", 0.3466, 0.5909, 0.259], ["S", "4e", 0.4379, 0.6354, 0.8082]], "relaxed_in": "r²SCAN", "starting_structure": "a calculated one from the Materials Project", "slab": {"atoms": 144, "thickness_A": 22.3, "surface_cell": {"a": 9.31, "b": 16.0, "gamma": 90.0}}}, "values": {"surface_energy_J_per_m2": 0.15, "ionisation_energy_eV": 5.52, "electron_affinity_eV": 1.98, "ionisation_energy_hse06_eV": 6.0, "electron_affinity_hse06_eV": 1.72, "gap_at_face_eV": 3.54, "tensile_surface_stress_averaged_over_directions_N_per_m": 0.0, "outer_atoms_move_out_from_slab_middle_A": {"S": -0.01}}, "ground_state": {"method": "r²SCAN", "program": "dft", "energy_above_hull_meV_per_atom": 121, "magnetic_order": "none"}, "notes_on_the_results": {"notes": ["The face is weakly bound and r²SCAN lacks long-range dispersion forces, so its surface energy may be too low.", "The cut breaks 5.4 Rb–N (2.96 to 3.12 Å), 2.7 Rb–S (3.62 to 3.71 Å) and 1.3 Ag–S (2.67 Å) bonds per nm², besides 1.3 Rb–C (3.41 Å) contacts, for the two new faces together."]}, "run_times": {"this_property": ["The learned potential PET-OMat, first guess at the structure, which DFT may not use (48 atoms): 10 s on 4 vCPUs (Intel Xeon).", "The learned potential PET-OMat, screening and relaxations of candidate slabs, 5 runs: from 4.2 min (at most 128 atoms, 1 face) to 24 min (at most 128 atoms, 10 faces) on 16 vCPUs, summing to 56 min.", "r²SCAN relaxation in a fixed cell, 10 runs (cell with vacuum): from 44 s (48 atoms, 6 k-points, 5 steps) to 6.0 min (144 atoms, 3 k-points, 14 steps) on 16 vCPUs, summing to 22 min.", "r²SCAN single point, 18 runs: from 10 s (48 atoms, 4 k-points, cell with vacuum) to 3.1 min (144 atoms, 6 k-points, cell with vacuum) on 16 vCPUs, summing to 15 min.", "r²SCAN single point with band energies, 6 runs: from 14 s (48 atoms, 8 k-points, bands at 1 k-point) to 4.6 min (144 atoms, 6 k-points, bands at 12 k-points, cell with vacuum) on 16 vCPUs, summing to 15 min.", "r²SCAN single point with band energies (48 atoms, 6 k-points, bands at 1 k-point): 33 s on 4 vCPUs (Intel Xeon).", "HSE06 single point with band energies (48 atoms, 6 k-points, bands at 1 k-point): 24 s on 32 vCPUs (AMD EPYC).", "HSE06 single point, 5 runs (cell with vacuum): from 57 s (48 atoms, 4 k-points) to 8.4 min (96 atoms, 2 k-points) on 16 vCPUs, summing to 19 min.", "Together these used 34 vCPU-hours.", "These runs were for 5 cuts of its faces together."]}}